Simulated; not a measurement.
{"material": "rutile TiO₂ with 2 Al for Ti and 1 O vacancy in 16 formula units, in the lowest arrangement found, as a (110) film at +1% biaxial strain", "wanted": "its permittivity, soft modes and gap, as a capacitor's dielectric", "series": ["rutile TiO₂ with 2 Al for Ti and 1 O vacancy in 16 formula units, in the lowest arrangement found, as a (110) film under biaxial strain: the strain changes", "rutile TiO₂ with 2 Al for Ti and 1 O vacancy in 16 formula units, in the lowest arrangement found, as a (hkl) film at +1% biaxial strain: the film's plane changes", "rutile TiO₂ with n times 2 Al for Ti and 1 O vacancy, in the lowest arrangement found, as a (110) film at +1% biaxial strain: the share changes"], "method": "Plane-wave PAW DFT in VASP 6.6.1 (a patched build, r10), at 0 K and without spin, in a neutral periodic cell, Ti₁₄Al₂O₃₁. It has a cutoff of 600 eV, mostly the GW potentials, a correction for Pulay stress, and 8 k-points, moved a quarter of a step off Γ. The learned potential PET-MAD relaxed all 44 distinct arrangements of the added and missing atoms, and the film keeps the stress-free cell's. It then searched for distortions from 33 shaken starts, and PBEsol relaxed its lowest minimum. The arrangements had two searches, of which the second and longer favoured symmetric ones, and replaced the first only if PBEsol put it 3 meV per formula unit lower. Each functional relaxed the atoms and the lattice itself, and went on downhill wherever a vibration at Γ was unstable, alone or with a strain, whose stiffness was taken from the learned potential. So only distortions with this cell's period were tried. The film is a bulk cell with no surfaces, which can stretch and shear out of its plane. Its strain is counted from the stress-free cell's lattice in the same functional, with the shear that its dopants' order gives it, and is positive in tension. Force constants are by central differences: along all 138 directions in PBEsol, and along the soft and polar ones (17 in r²SCAN+rVV10 and 18 in the LDA) in the others, with PBEsol's between the rest. Optical permittivities and Born charges are by perturbation theory, which VASP doesn't have for meta-GGAs. So each permittivity that is labelled r²SCAN+rVV10 has that functional's structure and forces, but PBEsol's optical part and Born charges on that structure. For fields of 1 MV/cm, the atoms are relaxed at fixed strain under the field's forces on their zero-field Born charges, with the symmetry that the field leaves. Gaps are on a finer mesh through Γ. A hybrid's is for the r²SCAN+rVV10 structure, as PBEsol's gap there plus the hybrid's change from it on a coarse mesh. The dielectric-dependent hybrid is PBE0 with its share of exact exchange set to 1 over PBEsol's mean optical permittivity there.", "definitions": "Permittivities are relative and at fixed strain, for one domain with classical ions at 0 K, and have no part from moving walls, hopping defects or carriers. a, b and c are the conventional axes of the ideal rutile structure, as this cell deforms them. Where it shears them, values along a, b and c are along the three perpendicular directions that lie nearest to them. A mean is a third of the trace. A numerical range is for every force constant being 0.1 eV/Å² stiffer or softer, and a permittivity is given as over a value where a direction that carries a dipole is too flat to resolve. The permittivity between two fields is the change in electric displacement over the change in field, each applied to the relaxed cell. An axis's soft mode is the lowest transverse vibration that gives at least a tenth of the ions' permittivity along it, or else the one that gives most. Where several give about a tenth, a slight change in the forces can change which that is. Even with no strain, a film's plane can split equal vibrations, and so their share. A negative frequency is an imaginary one. A polar distortion is one that allows a polarisation which the ions on their ideal sites wouldn't, and may be only a dopant's off-centring. Shifts are from the nearest ideal sites, less the anions' mean shift. Their polarisation has no part from the electrons, and includes that of the atoms that move around a dopant or vacancy, which isn't ferroelectricity. Space groups hold within 0.012 Å, and coordinations are Hoppe's effective ones. A cell's framework is the bonds of the cations on Ti's sites, up to 1.3 times each one's mean length. The cell counts as its phase while it keeps most of the ideal framework's bonds, gains few others, and keeps roughly its shape, so it may be tilted, distorted, or rebuilt around a dopant.", "known_errors": ["Against measurements, where the first method is judged by marks that were set beforehand. In these checks alone, a cell with any polar distortion counts as having a 1/ε of 0, since none of the measured crystals is ferroelectric.", "1/ε of rutile, anatase, SnO₂ and GeO₂ at room temperature, in r²SCAN+rVV10, PBEsol and the LDA: 7 values are off by a mean 27%, 31% and 21%, or with signs −23%, −31% and −19% (mark 20%). That misses.", "1/ε of rutile, titanates and BaZrO₃ under 50 K, in r²SCAN+rVV10, PBEsol and the LDA: 6 values are off by a mean 32%, 49% and 31%, or with signs −27%, −49% and −2.7% (mark 20%). That misses.", "1/ε between undoped oxides or their axes, in r²SCAN+rVV10, PBEsol and the LDA: 20 changes are off by 23%, 24% and 26% of their mean size (mark 50%); the sign is right in 20, 20 and 20 of 20 (mark 80%). That passes. Scored again afterwards, with each polar cell's own permittivity: 20 changes are off by 24%, 26% and 26% of their mean size; the sign is right in 20, 19 and 20 of 20.", "1/ε with doping or alloying, in rutile, perovskites and MgO, where Al in rutile has only a sign, in r²SCAN+rVV10, PBEsol and the LDA: 7 changes are off by 132%, 122% and 136% of their mean size (mark 50%); the sign is right in 8, 5 and 7 of 10 (mark 80%). That misses. Scored again afterwards, with each polar cell's own permittivity: 7 changes are off by 62%, 72% and 63% of their mean size; the sign is right in 8, 6 and 7 of 10.", "Anatase's soft mode under strain, with no measurement on strained rutile, in r²SCAN+rVV10, PBEsol and the LDA: 3 changes are off by 113%, 121% and 62% of their mean size (mark 50%); the sign is right in 3, 3 and 3 of 3 (mark 100%). That misses.", "SrTiO₃'s permittivity between ±1 MV/cm at room temperature, from a fit that is probably extrapolated, and which of two directions in rutile a field lowers more, in r²SCAN+rVV10, PBEsol and the LDA: 1 value is off by 39%, 54% and 17%, or with signs 39%, 54% and 17% (mark 30%); the sign is right in 1, 1 and 1 of 1 (mark 100%). That misses.", "Undoped oxides' soft modes at room temperature, in r²SCAN+rVV10, PBEsol and the LDA: 11 values are off by a mean 17%, 27% and 15%, or with signs −14%, −27% and −9% (mark 15%). That misses.", "Lattice constants from rutile to RuO₂, IrO₂ and SnO₂, in r²SCAN+rVV10, PBEsol and the LDA: 6 changes are off by 10%, 17% and 16% of their mean size (mark 20%); the sign is right in 6, 6 and 6 of 6 (mark 100%). That passes.", "Undoped oxides' lattice constants at room temperature, in r²SCAN+rVV10, PBEsol and the LDA: 12 values are off by a mean 0.2%, 0.3% and 1.2%, or with signs −0.2%, −0.3% and −1.2% (mark 0.5%). That passes.", "Undoped oxides' optical permittivity, which for the first method is PBEsol's on its structure, in r²SCAN+rVV10, PBEsol and the LDA: 7 values are off by a mean 15%, 16% and 15%, or with signs 15%, 16% and 15% (mark 10%). That misses.", "Undoped oxides' gaps, mostly optical ones, in HSE06, the dielectric-dependent hybrid, r²SCAN+rVV10, PBEsol and the LDA: 18 values are off by a mean 8%, 6%, 29%, 42% and 40%, or with signs −2.6%, 3.0%, −29%, −42% and −40% (mark 10%); 11 changes are off by 38%, 20%, 38%, 48% and 43% of their mean size (mark 50%); the sign is right in 10, 11, 10, 9 and 10 of 11 (mark 80%). That passes.", "Undoped rutile TiO₂ is much too soft here. Its permittivity in r²SCAN+rVV10 is about 270 along a and 440 along c, against a measured 90 and 167 at room temperature, and 115 and 251 at 4 K (Samara and Peercy). So it probably turns polar too readily with strain or dopants. In PBEsol even the stress-free crystal distorts, by its vibration at (½, ½, ¼), which the real one doesn't.", "A ferroelectric cell's permittivity is that of one frozen domain. So a dopant or strain that makes it more polar can lower it here, and yet raise it at room temperature, by bringing the Curie point nearer. No such permittivity has a check against measurements.", "A finer k-mesh moved a soft mode's force constant by up to 0.1 eV/Å² in rutile, anatase and SrTiO₃, which is about 3% of a permittivity of 100, and 30% of one of 1,000. Equivalent axes can differ by as much. Four cases were repeated whole on finer meshes, which moved their gaps by under 1%.", "In the first 63 repeats in Quantum ESPRESSO, with other potentials, PBEsol's 1/ε differed by a median 3%. Soft crystals differed more: KTaO₃'s permittivity was about 330 here and 2,500 there, and BaO's 109 and 75.", "A doped cell is one arrangement, and not an average over them. So the arrangement, and the cell's shape, can decide the sign of a change, and of a trend with the share.", "The learned potential slightly favours polar forms."], "doubts": ["Some of these results are doubtful; see the notes after them."], "static_permittivity_along_a_b_c": {"r²SCAN+rVV10": [92.4, 92.4, 220], "PBEsol": [110, 110, 148], "LDA": [85.5, 85.5, 202]}, "principal_static_permittivities": {"r²SCAN+rVV10": [113, 220], "PBEsol": [148, 149], "LDA": [106, 202]}, "optical_permittivity_along_a_b_c": {"PBEsol on the r²SCAN+rVV10 structure": [6.22, 6.22, 7.56], "PBEsol": [6.14, 6.14, 7.42], "LDA": [6.27, 6.27, 7.63]}, "normal to the film": {"static_permittivity's_numerical_range": {"r²SCAN+rVV10": [69.6, 74.7], "PBEsol": [69.0, 74.1], "LDA": [63.2, 67.1]}, "permittivity_between_fields_of_±1_MV_per_cm": {"r²SCAN+rVV10": 69.4, "PBEsol": 70.8, "LDA": 63.3}, "polarisation_gained_in_each_field_uC_per_cm2": {"r²SCAN+rVV10": [6.1, 6.02], "PBEsol": [6.14, 6.22], "LDA": [5.49, 5.54]}, "energy_stored_in_each_field_J_per_cm3": {"r²SCAN+rVV10": [2.99, 2.93], "PBEsol": [3.04, 3.09], "LDA": [2.7, 2.72]}}, "soft_mode_along_a_b_c_per_cm": {"r²SCAN+rVV10": [79, 79, 66], "PBEsol": [67, 67, 87], "LDA": [78, 78, 77]}, "its_share_of_the_ions'_permittivity": {"r²SCAN+rVV10": [0.24, 0.24, 0.57], "PBEsol": [0.4, 0.4, 0.36], "LDA": [0.25, 0.25, 0.44]}, "the_cell's_lowest_and_highest_optical_vibration_per_cm": {"PBEsol": [67, 875]}, "gap_eV": {"r²SCAN+rVV10": 2.33, "PBEsol": 2.0, "LDA": 1.93, "HSE06": 3.52, "dielectric-dependent hybrid": 3.33}, "dielectric-dependent_hybrid's_share_of_exact_exchange": 0.15, "space_group": {"r²SCAN+rVV10": "Cm, with a polar distortion", "PBEsol": "Cm, with a polar distortion", "LDA": "Cm, with a polar distortion"}, "a_b_c_A": {"r²SCAN+rVV10": [4.579, 4.579, 2.97], "PBEsol": [4.59, 4.59, 2.962], "LDA": [4.546, 4.546, 2.941]}, "angles_deg": {"r²SCAN+rVV10": [90.0, 90.0, 89.8], "PBEsol": [90.0, 90.0, 89.8], "LDA": [90.0, 90.0, 89.8]}, "volume_per_formula_unit_A3": {"r²SCAN+rVV10": 31.13, "PBEsol": 31.21, "LDA": 30.4}, "mean_polar_shift_of_Ti_along_a_b_c_A": {"r²SCAN+rVV10": [0.036, 0.036, 0.038], "PBEsol": [0.037, 0.037, 0.06], "LDA": [0.035, 0.035, 0.034]}, "as_a_film": {"normal_along_a_b_c": [0.71, 0.71, 0.0], "mean_stress_in_the_plane_GPa": {"r²SCAN+rVV10": 4.8, "PBEsol": 4.5, "LDA": 5.0}, "energy_over_the_stress-free_cell_meV_per_formula_unit": {"r²SCAN+rVV10": 9.7, "PBEsol": 8.8, "LDA": 10.0}}, "what_explains_them_in_r²SCAN+rVV10": {"by_element": {"Al": {"mean_bond_A": 1.911, "shortest_bond_A": 1.871, "coordination": 5.9, "largest_shift_A": 0.07, "mean_PBEsol_born_charge_along_a_b_c_e": [3.94, 3.94, 3.5]}, "Ti": {"mean_bond_A": 1.942, "shortest_bond_A": 1.758, "coordination": 5.5, "largest_shift_A": 0.38, "mean_PBEsol_born_charge_along_a_b_c_e": [5.47, 5.47, 6.96]}, "O": {"largest_shift_A": 0.18, "mean_PBEsol_born_charge_along_a_b_c_e": [-2.72, -2.72, -3.37]}}, "framework's_bonds": {"ideal": 93, "lost": 0, "new": 0}, "cations_on_the_sites_beside_each_anion_vacancy": ["Ti Ti Ti"], "valence_edge": {"over_the_mean_potential_at_the_oxygen_cores_eV": 122.72, "elements'_shares": {"O": 0.98}}, "conduction_edge": {"over_the_mean_potential_at_the_oxygen_cores_eV": 125.05, "elements'_shares": {"Ti": 0.95, "O": 0.05}}}, "changes": {"from": "rutile TiO₂ with 2 Al for Ti and 1 O vacancy in 16 formula units, in the lowest arrangement found, as a (110) film at 0% biaxial strain", "1000 over the static permittivity normal to the film": {"r²SCAN+rVV10": 6.1, "PBEsol": 7.7, "LDA": 5.6, "methods_agree_on_the_sign": "yes"}, "1000 over the mean static permittivity": {"r²SCAN+rVV10": 4.7, "PBEsol": 2.3, "LDA": 3.0, "methods_agree_on_the_sign": "yes"}, "the permittivity between fields of ±1 MV/cm normal to the film": {"r²SCAN+rVV10": -32.6, "PBEsol": -55.2, "LDA": -24.8, "methods_agree_on_the_sign": "yes"}, "the gap, in eV": {"r²SCAN+rVV10": 0.02, "PBEsol": -0.01, "LDA": 0.0, "HSE06": 0.01, "dielectric-dependent hybrid": 0.03, "methods_agree_on_the_sign": "too close to tell"}}, "second_code": {"method": "PBEsol in Quantum ESPRESSO 7.5, with PseudoDojo's norm-conserving potentials at 100 Ry, on VASP's PBEsol structure and k-points. It has its own optical permittivity, Born charges and forces, with the ions free only along VASP's responses to fields. A negative inverse means that this structure is unstable there.", "1000_over_each_principal_static_permittivity": {"VASP": [6.7, 6.8, 14.0], "Quantum ESPRESSO": [7.1, 7.3, 14.4]}, "mean_optical_permittivity": {"VASP": 6.57, "Quantum ESPRESSO": 6.48}, "its_pressure_less_VASP's_GPa": -0.5}, "r²SCAN+rVV10_structure": {"cell_A": [[4.587, 4.587, 5.939], [4.587, 4.587, -5.942], [-4.57, 4.57, -5.94]], "fractional_positions": {"Al": "0.1228 0.3666 0.0000; 0.3647 0.1246 0.0000", "Ti": "0.0077 0.0092 0.0000; 0.1221 0.8748 0.4945; 0.0105 0.4846 0.5100; 0.3714 0.6250 0.4945; 0.2551 0.2402 0.4987; 0.6276 0.3692 0.5055; 0.5005 0.9946 0.4900; 0.8769 0.1195 0.5055; 0.2697 0.7602 0.0000; 0.6287 0.9176 0.0000; 0.4726 0.4741 0.0000; 0.9149 0.6308 0.0000; 0.7586 0.2711 0.0000; 0.7564 0.7388 0.5013", "O": "0.0948 0.0960 0.5000; 0.2208 0.2746 0.6995; 0.4710 0.0221 0.7026; 0.0197 0.4742 0.2983; 0.1143 0.5894 0.0000; 0.2733 0.2220 0.3020; 0.1485 0.1507 0.0000; 0.3361 0.3383 0.0000; 0.5873 0.1168 0.0000; 0.0263 0.9679 0.8066; 0.2891 0.7227 0.8075; 0.1509 0.6507 0.5015; 0.3414 0.8493 0.4932; 0.5286 0.4832 0.8074; 0.2197 0.7745 0.1934; 0.4000 0.4013 0.4999; 0.5948 0.5960 0.5000; 0.7728 0.2215 0.8066; 0.4816 0.5302 0.1925; 0.6494 0.1522 0.4985; 0.8482 0.3425 0.5068; 0.7212 0.2906 0.1926; 0.9662 0.0281 0.1934; 0.7214 0.7725 0.7017; 0.9713 0.5240 0.6980; 0.5213 0.9742 0.3005; 0.4023 0.9115 0.0000; 0.7684 0.7247 0.2974; 0.8368 0.8393 0.0000; 0.9096 0.4047 0.0000; 0.9001 0.9012 0.5001"}}, "notes_on_the_results": {"doubts": ["The dopants have one of several orientations to the film, the same at every strain. In the stress-free cell, PBEsol's permittivity is 160 normal to this plane, and 71.0 to 160 over the planes that are equivalent without dopants or distortions.", "In r²SCAN+rVV10, PBEsol and the LDA the cell is polar, so its permittivity may be a frozen ferroelectric's, and far from that at room temperature."]}, "run_times": ["a search with the learned potential PET-MAD, 2 runs (47 atoms): 107 to 302 s each on 16 vCPUs (AMD EPYC, Intel Xeon).", "a search with the learned potential PET-MAD (47 atoms): 489 s on 32 vCPUs (AMD EPYC).", "PBEsol permittivity and Born charges by perturbation theory in Quantum ESPRESSO (47 atoms): 4,924 s on 32 vCPUs (AMD EPYC).", "PBEsol forces on displaced atoms in Quantum ESPRESSO, 3 runs (47 atoms): 908 to 1,784 s each on 32 vCPUs (AMD EPYC, Intel Xeon)."]}